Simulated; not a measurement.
{"formula": "MnNi7As2Te2", "space_group": "I4/mmm", "property": "magnetic ground state among collinear orders", "method": {"name": "r²SCAN", "program": "dft", "known_error": "On metals of V to Ni other than oxides and halides in our tests, it told rightly whether a magnet has a net moment or is an antiferromagnet in 82 of 96, made strong magnets' net moments 14% too large on average, and gave moments to 13 of 22 that have no magnetic order. Its competing phases and elements may have used any of our builds. Put on one zero, their energies agreed within 0.13 meV per atom in nine of ten, but about one magnetic run in fifty ended in another state."}, "notes": ["The moments are spins alone, and a site's is that within a sphere whose radius is about 0.4 of its atom's shortest bond.", "A label such as Ni1 counts that element's sites, in the structure's order.", "The values with spin–orbit coupling rest on a further run, with no atom moved and the spins started along c. All the others leave it out.", "The polarisation is averaged over about 0.1 eV.", "Moments that are too large can reverse the polarisation's sign, as they do in iron.", "In our tests r²SCAN made most magnetic metals' net moments too large, a few by over half. A weak moment can be several times too large, and even a large one may not be real."], "caution": "Some of these results are doubtful; see the notes after them.", "values": {"magnetic_order": "ferromagnetic", "kind_of_order_is_decided_in_this_method": true, "net_moment_μB_per_formula_unit": 4.28, "magnetisation_T": 0.27, "site_moments_μB": {"Mn": 3.65, "Ni1": 0.39, "Ni3": 0.13, "As": -0.03}, "spin_polarisation_at_fermi_level_percent": 27, "with_spin_orbit": {"sizes_of_spin_moments_μB": {"Mn": 3.64, "Ni": {"from": 0.0, "to": 0.42}}, "net_spin_moment_μB_per_formula_unit": 4.33}, "without_it_on_the_same_k_points": {"sizes_of_spin_moments_μB": {"Mn": 3.64, "Ni": {"from": 0.01, "to": 0.42}}, "net_spin_moment_μB_per_formula_unit": 4.34}, "list_of_orders": [{"order": "parallel spins", "energy_meV_per_magnetic_atom": 0}, {"order": "spins opposed in none of the Mn–Mn pairs at 3.65 Å and all at 14.02 Å", "energy_meV_per_magnetic_atom": 1.6}, {"order": "spins opposed in 1/4 of the Mn–Mn pairs at 3.65 Å and 1/4 at 14.02 Å", "energy_meV_per_magnetic_atom": 114}, {"order": "spins opposed in half of the Mn–Mn pairs at 3.65 Å and half at 14.02 Å", "energy_meV_per_magnetic_atom": 150}, {"order": "spins opposed in all of the Mn–Mn pairs at 3.65 Å and half at 14.02 Å", "energy_meV_per_magnetic_atom": 178}]}, "structure": {"cell": {"a": 3.65, "c": 27.556}, "sites": [["Mn", "2a", 0, 0, 0], ["Ni", "2b", 0, 0, 0.5], ["Ni", "4e", 0, 0, 0.3009], ["Ni", "8g", 0, 0.5, 0.0635], ["As", "4e", 0, 0, 0.3855], ["Te", "4e", 0, 0, 0.2073]], "relaxed_in": "r²SCAN", "starting_structure": "a calculated one from the Alexandria database"}, "ground_state": {"method": "r²SCAN", "program": "dft", "energy_above_hull_meV_per_atom": 81}, "notes_on_the_results": {"notes": ["By their coarse meshes of k-points, the list's energies can be several meV off.", "This is the lowest state found from six collinear starts. The list's distances and energies, per Mn, are from rougher runs with fewer k-points, on the structure relaxed from parallel spins. With the full k-points, and relaxed only where that promised a gain, the best other state lies 5.5 meV per Mn higher."]}}